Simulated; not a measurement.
{"formula": "Eu2ZnP2", "space_group": "Cmc2_1", "property": "electric field gradients and quadrupole couplings", "method": {"name": "r²SCAN", "program": "dft", "known_error": "In our tests on 74 crystals, none a known magnet or with a U, 83 quadrupole couplings lay typically 10% from the measured ones, but small ones can be far off, and in four salts with nearly degenerate d orbitals Fe's Mössbauer splittings were mostly 1.6 to 3 times too large."}, "notes": ["The gradients are for atoms at rest. Vzz is the tensor's principal value of largest size. A coupling is the size of eQVzz/h, for the isotope's tabulated quadrupole moment Q (Stone, IAEA, INDC(NDS)-0833, 2021). A site's number counts its element's sites in the structure's order.", "Spin–orbit coupling is left out, which can move the gradients at and beside Eu. In our tests it moved some heavy elements' by next to nothing, and Bi's in Bi₂Se₃ by over half.", "We haven't compared a gradient at Eu with measurement, so the known error doesn't cover it.", "The gradients are those of the magnetic state, whose order, uneven filling of the orbitals or slight distortion can give a site a gradient or an asymmetry that the structure's symmetry forbids. Where it makes a site's atoms differ, the largest is given. An NQR line leaves out the hyperfine field of that order, which would split it.", "The remaining notes are on the crystal's structure and ground state.", "r²SCAN can make the volume of a compound of divalent Eu 5% too small.", "r²SCAN can choose the wrong magnetic order in a metal."], "caution": "Some of these results are doubtful; see the notes after them.", "values": {"sites": {"Eu1": {"Vzz_1e21_V_per_m2": 8.41, "asymmetry": 0.36, "isotope": "151Eu", "quadrupole_coupling_size_MHz": 184, "highest_NQR_line_MHz": 53.8}, "Eu2": {"Vzz_1e21_V_per_m2": 11.4, "asymmetry": 0.35, "isotope": "151Eu", "quadrupole_coupling_size_MHz": 249, "highest_NQR_line_MHz": 73.1}, "Zn": {"Vzz_1e21_V_per_m2": 3.39, "asymmetry": 0.97, "isotope": "67Zn", "quadrupole_coupling_size_MHz": 10.0, "highest_NQR_line_MHz": 2.66}, "P1": {"Vzz_1e21_V_per_m2": -4.84, "asymmetry": 0.61}, "P2": {"Vzz_1e21_V_per_m2": 5.53, "asymmetry": 0.82}}}, "structure": {"cell": {"a": 4.129, "b": 15.745, "c": 7.221}, "sites": [["Eu", "4a", 0, 0.0354, 0], ["Eu", "4a", 0, 0.2055, 0.3317], ["Zn", "4a", 0, 0.4042, 0.1459], ["P", "4a", 0, 0.1674, 0.7274], ["P", "4a", 0, 0.4384, 0.7977]], "relaxed_in": "r²SCAN", "starting_structure": "a measured one from the Crystallography Open Database"}, "ground_state": {"method": "r²SCAN", "program": "dft", "energy_above_hull_meV_per_atom": 0, "magnetic_order": "ferromagnetic"}, "notes_on_the_results": {"notes": ["At Eu1, Eu2, P1 and P2, a coarser mesh of k-points may change the gradient by up to a quarter, or by 0.04 × 10²¹ V/m² where it is small.", "Where the asymmetry is near 1, Vzz's sign and axis say little.", "The remaining notes are on the crystal's structure and ground state.", "r²SCAN puts europium's filled 4f states too high, which often closes a gap, and then makes its magnetic order unreliable. In that functional the crystal's electrons nearly fill whole bands, so the real one may well be a semiconductor."]}, "run_times": {"this_property": ["r²SCAN single point with electric field gradients, 2 runs (10 atoms, spin-polarised): 1.9 min (800 k-points) and 3.0 min (1,728 k-points) on 16 vCPUs (AMD EPYC)."]}}